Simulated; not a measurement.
{"formula": "C12H7N2O7Pr", "space_group": "Cc", "property": "band gap", "method": {"name": "HSE06, without phonons or spin–orbit coupling", "program": "our DFT code", "known_error": "In our tests on six semiconductors with 4f electrons in the core, HSE06's gap was narrower than the measured one, mostly an edge of absorption, by 0.35 eV on average and by up to 0.6."}, "notes": ["Real 4f levels can lie within the gap, and absorb light below it.", "Coordinates of k are in the reciprocal axes of the conventional cell.", "The remaining notes are on the crystal's structure and ground state.", "Pr is calculated as trivalent, with its 4f electrons held in the core, so their moment and levels are left out. Its PAW file is pslibrary's, regenerated with an added f projector that was set by agreement with VASP.", "Pr's filled 4f level can really lie above the anions' bands, and narrow the gap greatly. Pr₂O₃'s measured optical gap is 3.9 eV (quoted by Boust et al., arXiv:2110.00400), while in our test HSE06 gave 5.3 with Pr's 4f shell frozen."], "structure": {"cell": {"a": 17.357, "b": 10.608, "c": 6.765, "beta": 111.05}, "sites": [["Pr", "4a", 0.0013, 0.2486, -0.0076], ["C", "4a", 0.006, 0.4438, 0.4026], ["C", "4a", 0.0743, -0.0013, 0.7901], ["C", "4a", 0.0882, 0.4561, 0.5761], ["C", "4a", 0.1348, 0.3504, 0.6671], ["C", "4a", 0.1525, 0.0752, 0.3409], ["C", "4a", 0.1918, 0.4055, 0.2732], ["C", "4a", 0.2113, 0.2711, 0.3284], ["C", "4a", 0.2128, 0.3682, 0.8141], ["C", "4a", 0.2295, 0.0207, 0.4461], ["C", "4a", 0.2437, 0.4901, 0.8682], ["C", "4a", 0.2926, 0.2202, 0.4235], ["C", "4a", 0.2992, 0.0926, 0.4846], ["O", "4a", 0.0064, 0.0549, 0.1912], ["O", "4a", 0.0813, 0.1116, 0.8526], ["O", "4a", 0.3188, 0.4997, 0.5139], ["O", "4a", 0.3586, 0.2881, 0.451], ["O", "4a", 0.4164, 0.2791, 0.0958], ["O", "4a", 0.4627, 0.0415, 0.3437], ["O", "4a", 0.4856, 0.1637, 0.8197], ["N", "4a", 0.1154, 0.4266, 0.1316], ["N", "4a", 0.1449, 0.1962, 0.284], ["H", "4a", 0.1097, 0.2572, 0.6202], ["H", "4a", 0.2332, 0.0771, 0.9944], ["H", "4a", 0.2522, 0.2897, 0.891], ["H", "4a", 0.3425, 0.4114, 0.5005], ["H", "4a", 0.36, 0.0527, 0.5636], ["H", "4a", 0.3927, 0.3634, 0.0621], ["H", "4a", 0.4389, 0.2572, -0.0125]], "relaxed_in": "r²SCAN+rVV10", "starting_structure": "a measured one from the Crystallography Open Database"}, "values": {"band_gap_eV": 3.04, "gap_type": "direct", "valence_top_at": "zone-boundary point k = (0.5, 0.5, 0)", "conduction_bottom_at": "zone-boundary point k = (0.5, 0.5, 0)", "least_direct_gap_eV": 3.04}, "ground_state": {"method": "r²SCAN+rVV10", "program": "our DFT code", "energy_above_hull_meV_per_atom": 186, "band_gap_eV": 2.33, "magnetic_order_without_4f_moments": "none"}, "notes_on_the_results": {"notes": ["The valence bands are as high at a point near k = (0, 0.4, 0), to within 0.01 eV."]}, "run_times": {"this_property": ["Our DFT code, HSE06 single point with band energies (58 atoms, 30 k-points, bands at 5 k-points): 9.6 min on 32 vCPUs (AMD EPYC)."]}}